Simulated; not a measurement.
{"formula": "CsNa3U4Mo2O20", "space_group": "P-1", "property": "Bader charges", "method": {"name": "r²SCAN, with Bader's analysis of the density", "program": "our DFT code", "known_error": "In our tests on over 100 crystals, our DFT code's and VASP's mean charges of an element differed by 0.01 e in the median, and by about 0.3 e at most, in perchlorates, where our DFT code's match a calculation with all the electrons."}, "notes": ["Sites are numbered by element in the order of the structure's list, and are given only where an element's atoms differ by 0.05 e or more.", "A Bader charge is not an oxidation state: in a salt it's usually smaller, and in an alloy it also counts how the atoms share the space.", "Our own script averages the atoms' charges, and gives any maximum of the density on a bond between two like atoms of a non-metal or metalloid to those atoms.", "The values leave out spin–orbit coupling.", "The remaining notes are on the crystal's structure and ground state.", "Where empty 5f levels set the gap, that in r²SCAN can be far narrower than a hybrid functional's, and we haven't tested it against measurement.", "With spin–orbit coupling a gap in r²SCAN is usually too narrow, so it needn't be nearer the real one than the gap without."], "values": {"mean_charges_e": {"Cs": 0.93, "Na": 0.91, "U": 3.04, "Mo": 2.74, "O": -1.06}, "charges_of_unlike_sites_e": {"O1": -0.92, "O2": -1.01, "O3": -1.04, "O4": -1.03, "O5": -0.98, "O6": -1.06, "O7": -1.15, "O8": -1.16, "O9": -1.18, "O10": -1.12}, "mean_basin_volumes_Å3": {"Cs": 38.2, "Na": 9.2, "U": 14.3, "Mo": 10.5, "O": 16.8}}, "structure": {"cell": {"a": 6.509, "b": 6.915, "c": 11.394, "alpha": 84.61, "beta": 76.43, "gamma": 80.3}, "sites": [["Cs", "1a", 0, 0, 0], ["Na", "1b", 0, 0, 0.5], ["Na", "2i", 0.0559, 0.4773, 0.6663], ["U", "2i", 0.462, 0.7641, 0.2454], ["U", "2i", 0.4932, 0.258, 0.4345], ["Mo", "2i", 0.3928, 0.3214, 0.1008], ["O", "2i", 0.1249, 0.4041, 0.116], ["O", "2i", 0.1741, 0.7703, 0.3002], ["O", "2i", 0.1978, 0.3081, 0.4675], ["O", "2i", 0.2129, 0.7871, 0.6084], ["O", "2i", 0.2528, 0.2474, 0.8149], ["O", "2i", 0.4085, 0.0635, 0.1289], ["O", "2i", 0.4379, 0.6618, 0.0521], ["O", "2i", 0.4565, 0.4214, 0.6033], ["O", "2i", 0.4653, 0.9574, 0.3929], ["O", "2i", 0.4837, 0.3895, 0.2271]], "relaxed_in": "r²SCAN", "starting_structure": "a calculated one from the Materials Project"}, "ground_state": {"method": "r²SCAN", "program": "our DFT code", "energy_above_hull_meV_per_atom": 0, "magnetic_order": "none"}, "run_times": {"this_property": ["Our DFT code, r²SCAN single point with Bader charges (30 atoms, 90 k-points): 55 s on 16 vCPUs (AMD EPYC)."]}}